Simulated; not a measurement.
{"formula": "LiCrAs2O7", "space_group": "C2", "property": "effective masses", "method": {"name": "r²SCAN+U without spin–orbit coupling or phonons, as the bare bands' conductivity masses, averaged over each edge's carriers at 300 K", "program": "The DFT code and BoltzTraP2 26.3.1"}, "notes": ["A carrier's mass is the harmonic mean over directions.", "The distance to the next band is the least at one k-point, among the states within 0.1 eV of the edge.", "The moments are held in their order, which a real crystal may have lost at 300 K. Another order, even of nearly the same energy, can halve or double a heavy mass.", "These masses can depend strongly on the U, and with the same U two codes differed by a quarter in one of our tests. Real carriers in such a crystal may hop as small polarons, which are left out.", "The remaining notes are on the crystal's structure and ground state.", "In our tests on oxides, the gap in r²SCAN with a U missed measured ones by 0.5 eV on average, and was about as often too wide as too narrow.", "r²SCAN+U can choose the wrong magnetic order, or give one to a crystal that really has none."], "caution": "Some of these results are doubtful; see the notes after them.", "values": {"electron_mass_mₑ": 2.0, "electron_masses_by_direction_mₑ": {"at 16° from the normal to the ab plane": 1.4, "at 16° from a": 2.2, "along b": 2.7}, "electron_density_of_states_mass_mₑ": 3.5, "effective_density_of_conduction_states_at_300_K_per_cm3": 1.6e+20, "distance_to_the_next_conduction_band_of_its_spin_eV": 0.19, "hole_mass_mₑ": 10, "hole_masses_by_direction_mₑ": {"at 5° from a": 7.7, "along b": 8.1, "at 5° from the normal to the ab plane": 30}, "hole_density_of_states_mass_mₑ": 14, "effective_density_of_valence_states_at_300_K_per_cm3": 1.3e+21, "distance_to_the_next_valence_band_of_its_spin_eV": 0.02}, "structure": {"cell": {"a": 6.655, "b": 8.227, "c": 4.714, "beta": 103.89}, "sites": [["Li", "2a", 0, 0, 0], ["Cr", "2a", 0, 0.6269, 0], ["As", "4c", 0.2151, 0.2843, 0.4077], ["O", "2b", 0, 0.1974, 0.5], ["O", "4c", 0.1079, 0.806, 0.2727], ["O", "4c", 0.1645, 0.4677, 0.2654], ["O", "4c", 0.2491, 0.6411, 0.8302]], "relaxed_in": "r²SCAN+U (U = 1 eV on Cr)", "starting_structure": "a calculated one from the Open Quantum Materials Database"}, "ground_state": {"method": "r²SCAN+U", "program": "dft", "energy_above_hull_meV_per_atom": 0, "magnetic_order": "antiferromagnetic"}, "notes_on_the_results": {"notes": ["The magnetic cell is twice as large as the crystal's primitive cell. That folds the bands, so the next band can be the same one, brought from another wavevector."], "on_the_method": {"known_error": "We have no test on magnets or on bands as narrow as its holes', whose masses depend strongly on the functional and the U, and whose real carriers often hop as small polarons."}}, "run_times": {"this_property": ["r²SCAN+U single point with band energies, 5 runs (22 atoms, 160 k-points, spin-polarised): from 34 s (bands at 74 k-points) to 75 s (bands at 320 k-points) on 16 vCPUs (AMD EPYC), summing to 5.0 min.", "BoltzTraP2, band interpolation and Boltzmann transport (22 atoms, 12 bands, 580 irreducible k-points): 7 s on 4 vCPUs (AMD EPYC).", "Together these used 81 vCPU-minutes."]}}